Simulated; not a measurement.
{"series": "the step X–H + H in a bond of the channel → bare X + H₂, in a cell of charge +1 (X is the site's own atom), at the dangling bonds in a stack of SiO₂ on relaxed Si₀.₅Ge₀.₅(001)", "what_changes": "the site", "about": "These values are gathered from the members' own records, and the series may have further members that aren't given here. A pair of members is compared in the methods that have both. The methods disagree on it if two put it in opposite orders, each by more than any stated margin, and it's otherwise too close to tell if one is within that margin. Signs are counted likewise. A percentage is null where the mean size is within the margin. Agreement between methods doesn't show that they're right.", "quantities": [{"quantity": "the barrier from the start, in eV", "methods_and_checks": ["Plane-wave PAW DFT, with waves that fade out about a cutoff of 510 eV and end at 561, the one k-point (¼, ¼, ¼) and 0.01 eV of Gaussian smearing. A learned potential proposed each route, and r²SCAN and HSE06 each relaxed its ends and its elastic band, unless a member's note says otherwise. The other hybrids are single points on HSE06's path, and the other functionals on r²SCAN's. Each member has its own lowest route, so the partner atoms can differ, as well as what the series changes. A route has a start and an end. Each is this route's own local minimum, with the reactants or the products side by side, and their lowest form can lie well under it. A site alone was relaxed once from the clean stack's structure, with no search for lower forms. Against 10 measured activation energies of H₂'s reaction with dangling bonds and of the H's loss, with zero-point terms, HSE06 was 0.35 eV off on average (16% of their size). That missed our marks, but beat predicting no change between like cases. The others' mean misses were: HISS 0.36 eV (17%), r²SCAN 0.39 eV (18%). At the Si and Ge of a channel, its barriers counted from H₂ in the gas were on average 0.33 eV too low (21%), and its energies to free an H atom 0.48 eV too high (18%). Some of the measured barriers count from H₂ dissolved in the oxide, which could move that first error by 0.1 eV (6%) either way. Those are all in Si, SiGe, SiC or SiO₂, and no other material's, passivant's or step's energy was checked. For SiO₂ on relaxed Si₀.₅Ge₀.₅(001), the HSE06 barrier for electrons from Si₀.₅Ge₀.₅ into amorphous SiO₂, as a mean over its interfaces, is 0.82 eV (27%) under one laboratory's measurement. "], "members": [{"member": "a dangling bond on Ge, backed by two Si and one Ge, at H106, 0.9 Å into the Si₀.₅Ge₀.₅ from interface 1, relaxed Si₀.₅Ge₀.₅(001) under SiO₂", "HSE06": 1.09, "HISS": 1.34, "r²SCAN": 0.95}, {"member": "a dangling bond on Ge, backed by two Si and one Ge, at H107, 1.4 Å into the Si₀.₅Ge₀.₅ from interface 1, relaxed Si₀.₅Ge₀.₅(001) under SiO₂", "HSE06": 0.78, "HISS": 0.92, "r²SCAN": 0.75}, {"member": "a dangling bond on Ge, backed by two Si and one Ge, at H109, 0.5 Å into the Si₀.₅Ge₀.₅ from interface 2, relaxed Si₀.₅Ge₀.₅(001) under SiO₂", "note": "In r²SCAN another route's start, with the reactants placed otherwise, lies 0.23 eV under this one's, so the barrier from there is that much higher.", "HSE06": 1.39, "HISS": 1.62, "r²SCAN": 1.32}, {"member": "a dangling bond on Ge, backed by two Si and one Ge, at H112, 0.5 Å into the Si₀.₅Ge₀.₅ from interface 2, relaxed Si₀.₅Ge₀.₅(001) under SiO₂", "note": "In r²SCAN another route's start, with the reactants placed otherwise, lies 0.14 eV under this one's, so the barrier from there is that much higher.", "HSE06": 0.92, "HISS": 1.06, "r²SCAN": 0.92}], "agreement": {"margin": 0.05, "all methods": {"on_each_member's_sign": {"agree": 4, "disagree": 0}, "on_each_pair's_order": {"agree": 5, "disagree": 0, "too_close_to_tell": 1}}, "HISS against HSE06": {"on_each_member's_sign": {"agree": 4, "disagree": 0}, "on_each_pair's_order": {"agree": 6, "disagree": 0}, "mean_difference": 0.19, "mean_absolute_difference_as_percent_of_the_mean_size": 18.2, "mean_absolute_difference_in_changes_between_members_as_percent_of_their_mean_size": 21.0}, "r²SCAN against HSE06": {"on_each_member's_sign": {"agree": 4, "disagree": 0}, "on_each_pair's_order": {"agree": 5, "disagree": 0, "too_close_to_tell": 1}, "mean_difference": -0.06, "mean_absolute_difference_as_percent_of_the_mean_size": 5.7, "mean_absolute_difference_in_changes_between_members_as_percent_of_their_mean_size": 23.0}}}, {"quantity": "the reverse barrier, in eV", "methods_and_checks": ["Plane-wave PAW DFT, with waves that fade out about a cutoff of 510 eV and end at 561, the one k-point (¼, ¼, ¼) and 0.01 eV of Gaussian smearing. A learned potential proposed each route, and r²SCAN and HSE06 each relaxed its ends and its elastic band, unless a member's note says otherwise. The other hybrids are single points on HSE06's path, and the other functionals on r²SCAN's. Each member has its own lowest route, so the partner atoms can differ, as well as what the series changes. A route has a start and an end. Each is this route's own local minimum, with the reactants or the products side by side, and their lowest form can lie well under it. A site alone was relaxed once from the clean stack's structure, with no search for lower forms. Against 10 measured activation energies of H₂'s reaction with dangling bonds and of the H's loss, with zero-point terms, HSE06 was 0.35 eV off on average (16% of their size). That missed our marks, but beat predicting no change between like cases. The others' mean misses were: HISS 0.36 eV (17%), r²SCAN 0.39 eV (18%). At the Si and Ge of a channel, its barriers counted from H₂ in the gas were on average 0.33 eV too low (21%), and its energies to free an H atom 0.48 eV too high (18%). Some of the measured barriers count from H₂ dissolved in the oxide, which could move that first error by 0.1 eV (6%) either way. Those are all in Si, SiGe, SiC or SiO₂, and no other material's, passivant's or step's energy was checked. For SiO₂ on relaxed Si₀.₅Ge₀.₅(001), the HSE06 barrier for electrons from Si₀.₅Ge₀.₅ into amorphous SiO₂, as a mean over its interfaces, is 0.82 eV (27%) under one laboratory's measurement. "], "members": [{"member": "a dangling bond on Ge, backed by two Si and one Ge, at H106, 0.9 Å into the Si₀.₅Ge₀.₅ from interface 1, relaxed Si₀.₅Ge₀.₅(001) under SiO₂", "HSE06": 0.39, "HISS": 0.57, "r²SCAN": 0.22}, {"member": "a dangling bond on Ge, backed by two Si and one Ge, at H107, 1.4 Å into the Si₀.₅Ge₀.₅ from interface 1, relaxed Si₀.₅Ge₀.₅(001) under SiO₂", "HSE06": 0.86, "HISS": 0.93, "r²SCAN": 0.85}, {"member": "a dangling bond on Ge, backed by two Si and one Ge, at H109, 0.5 Å into the Si₀.₅Ge₀.₅ from interface 2, relaxed Si₀.₅Ge₀.₅(001) under SiO₂", "note": "In r²SCAN another route's start, with the reactants placed otherwise, lies 0.23 eV under this one's, so the barrier from there is that much higher.", "HSE06": 0.7, "HISS": 0.84, "r²SCAN": 0.57}, {"member": "a dangling bond on Ge, backed by two Si and one Ge, at H112, 0.5 Å into the Si₀.₅Ge₀.₅ from interface 2, relaxed Si₀.₅Ge₀.₅(001) under SiO₂", "note": "In r²SCAN another route's start, with the reactants placed otherwise, lies 0.14 eV under this one's, so the barrier from there is that much higher.", "HSE06": 0.82, "HISS": 0.84, "r²SCAN": 0.87}], "agreement": {"margin": 0.05, "all methods": {"on_each_member's_sign": {"agree": 4, "disagree": 0}, "on_each_pair's_order": {"agree": 4, "disagree": 0, "too_close_to_tell": 2}}, "HISS against HSE06": {"on_each_member's_sign": {"agree": 4, "disagree": 0}, "on_each_pair's_order": {"agree": 4, "disagree": 0, "too_close_to_tell": 2}, "mean_difference": 0.103, "mean_absolute_difference_as_percent_of_the_mean_size": 14.8, "mean_absolute_difference_in_changes_between_members_as_percent_of_their_mean_size": 35.9}, "r²SCAN against HSE06": {"on_each_member's_sign": {"agree": 4, "disagree": 0}, "on_each_pair's_order": {"agree": 5, "disagree": 0, "too_close_to_tell": 1}, "mean_difference": -0.065, "mean_absolute_difference_as_percent_of_the_mean_size": 13.0, "mean_absolute_difference_in_changes_between_members_as_percent_of_their_mean_size": 51.0}}}, {"quantity": "the reaction energy, in eV", "methods_and_checks": ["Plane-wave PAW DFT, with waves that fade out about a cutoff of 510 eV and end at 561, the one k-point (¼, ¼, ¼) and 0.01 eV of Gaussian smearing. A learned potential proposed each route, and r²SCAN and HSE06 each relaxed its ends and its elastic band, unless a member's note says otherwise. The other hybrids are single points on HSE06's path, and the other functionals on r²SCAN's. Each member has its own lowest route, so the partner atoms can differ, as well as what the series changes. A route has a start and an end. Each is this route's own local minimum, with the reactants or the products side by side, and their lowest form can lie well under it. A site alone was relaxed once from the clean stack's structure, with no search for lower forms. Against 10 measured activation energies of H₂'s reaction with dangling bonds and of the H's loss, with zero-point terms, HSE06 was 0.35 eV off on average (16% of their size). That missed our marks, but beat predicting no change between like cases. The others' mean misses were: HISS 0.36 eV (17%), r²SCAN 0.39 eV (18%). At the Si and Ge of a channel, its barriers counted from H₂ in the gas were on average 0.33 eV too low (21%), and its energies to free an H atom 0.48 eV too high (18%). Some of the measured barriers count from H₂ dissolved in the oxide, which could move that first error by 0.1 eV (6%) either way. Those are all in Si, SiGe, SiC or SiO₂, and no other material's, passivant's or step's energy was checked. For SiO₂ on relaxed Si₀.₅Ge₀.₅(001), the HSE06 barrier for electrons from Si₀.₅Ge₀.₅ into amorphous SiO₂, as a mean over its interfaces, is 0.82 eV (27%) under one laboratory's measurement. "], "members": [{"member": "a dangling bond on Ge, backed by two Si and one Ge, at H106, 0.9 Å into the Si₀.₅Ge₀.₅ from interface 1, relaxed Si₀.₅Ge₀.₅(001) under SiO₂", "HSE06": 0.7, "HISS": 0.78, "r²SCAN": 0.73}, {"member": "a dangling bond on Ge, backed by two Si and one Ge, at H107, 1.4 Å into the Si₀.₅Ge₀.₅ from interface 1, relaxed Si₀.₅Ge₀.₅(001) under SiO₂", "HSE06": -0.08, "HISS": -0.01, "r²SCAN": -0.1}, {"member": "a dangling bond on Ge, backed by two Si and one Ge, at H109, 0.5 Å into the Si₀.₅Ge₀.₅ from interface 2, relaxed Si₀.₅Ge₀.₅(001) under SiO₂", "note": "In r²SCAN another route's start, with the reactants placed otherwise, lies 0.23 eV under this one's, so the barrier from there is that much higher.", "HSE06": 0.69, "HISS": 0.78, "r²SCAN": 0.75}, {"member": "a dangling bond on Ge, backed by two Si and one Ge, at H112, 0.5 Å into the Si₀.₅Ge₀.₅ from interface 2, relaxed Si₀.₅Ge₀.₅(001) under SiO₂", "note": "In r²SCAN another route's start, with the reactants placed otherwise, lies 0.14 eV under this one's, so the barrier from there is that much higher.", "HSE06": 0.1, "HISS": 0.22, "r²SCAN": 0.05}], "agreement": {"margin": 0.05, "all methods": {"on_each_member's_sign": {"agree": 2, "disagree": 0, "too_close_to_tell": 2}, "on_each_pair's_order": {"agree": 5, "disagree": 0, "too_close_to_tell": 1}}, "HISS against HSE06": {"on_each_member's_sign": {"agree": 3, "disagree": 0, "too_close_to_tell": 1}, "on_each_pair's_order": {"agree": 5, "disagree": 0, "too_close_to_tell": 1}, "mean_difference": 0.09, "mean_absolute_difference_as_percent_of_the_mean_size": 22.9, "mean_absolute_difference_in_changes_between_members_as_percent_of_their_mean_size": 5.5}, "r²SCAN against HSE06": {"on_each_member's_sign": {"agree": 3, "disagree": 0, "too_close_to_tell": 1}, "on_each_pair's_order": {"agree": 5, "disagree": 0, "too_close_to_tell": 1}, "mean_difference": 0.005, "mean_absolute_difference_as_percent_of_the_mean_size": 10.2, "mean_absolute_difference_in_changes_between_members_as_percent_of_their_mean_size": 13.0}}}]}